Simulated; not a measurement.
{"formula": "HoBi2O4I", "space_group": "P4/mmm", "property": "band gap", "method": {"name": "HSE06, without phonons or spin–orbit coupling, but for the values that name the coupling", "program": "Our DFT code (and our DFT code for the ground state's spin–orbit coupling)", "known_error": "In our tests on 56 compounds of Tl, Pb or Bi, HSE06 without spin–orbit coupling missed the measured gap by 0.5 eV on average, and was usually too wide."}, "notes": ["Real 4f levels can lie within the gap, and absorb light below it.", "In our tests on 16 gaps under 4 eV, HSE06 with the coupling was 0.2 eV narrower than measured on average, and it can be 1 eV narrower in an ionic crystal.", "The remaining notes are on the crystal's structure and ground state.", "Ho is calculated as trivalent, with its 4f electrons held in the core, so their moment and levels are left out. Its PAW file is pslibrary's, regenerated with an added f projector that was set by agreement with VASP."], "structure": {"cell": {"a": 3.898, "c": 9.672}, "sites": [["Ho", "1a", 0, 0, 0], ["Bi", "2h", 0.5, 0.5, 0.2537], ["O", "4i", 0, 0.5, 0.1404], ["I", "1b", 0, 0, 0.5]], "relaxed_in": "r²SCAN", "starting_structure": "a measured one from the Crystallography Open Database"}, "values": {"band_gap_eV": 2.19, "gap_type": "indirect", "valence_top_at": "X", "conduction_bottom_at": "Γ", "least_direct_gap_eV": 2.7, "least_direct_gap_at": "Γ", "band_gap_with_spin_orbit_eV": 1.77, "least_direct_gap_with_spin_orbit_eV": 2.02}, "ground_state": {"method": "r²SCAN", "program": "Our DFT code, and our DFT code for spin–orbit coupling", "energy_above_hull_meV_per_atom": 0, "band_gap_eV": 1.78, "band_gap_with_spin_orbit_eV": 1.35, "magnetic_order_without_4f_moments": "none"}, "notes_on_the_results": {"notes": ["The gap with spin–orbit coupling is HSE06's, less the 0.42 eV that the coupling takes from the gap in r²SCAN on this structure. That is only an estimate. The least direct gap with it is estimated in the same way. HSE06 itself wasn't run with the coupling, which the build that ran it can't add with 4f electrons in the core.", "The remaining notes are on the crystal's structure and ground state.", "The earlier builds can't add it with PAW files that hold 4f electrons in the core. The two runs' gaps are 1.35 eV with the coupling and 1.77 eV without it, and the gap that is given adds that change to the ground state's own."]}, "run_times": {"this_property": ["Our DFT code, HSE06 single point with band energies (8 atoms, 64 k-points, bands at 1 k-point): 31 s on 16 vCPUs (AMD EPYC)."]}}